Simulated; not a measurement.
{"formula": "Ag2CdF4", "space_group": "Cmmm", "property": "refractive index and optical absorption", "method": {"name": "r²SCAN by independent particles, moved to HSE06's gap, without excitons, local fields, phonons or spin–orbit coupling", "program": "dft", "known_error": "In our tests on 54 crystals with direct gaps over 1.2 eV, it missed the refractive index measured below the gap by 3% on average, while Abbe numbers were about a quarter too high, and absorption near the edge was often only half the measured."}, "notes": ["The onsets share the error of HSE06's gap. In our tests on 80 compounds of Cu or Ag, HSE06 missed the measured gap by 0.35 eV on average, and was usually too narrow.", "The remaining notes are on the crystal's structure and ground state.", "r²SCAN puts Cu's and Ag's filled d levels too high, so such a compound's gap is typically 1 to 2 eV too narrow, and can close."], "caution": "Some of these results are doubtful; see the notes after them.", "values": {"refractive_index_at_long_wavelengths": 1.63, "electronic_permittivity": 2.67, "refractive_index_at_589_nm": 1.66, "refractive_index_at_589_nm_by_polarisation": {"along a": 1.66, "along b": 1.65, "along c": 1.68}, "birefringence_at_long_wavelengths": 0.028, "birefringence_at_589_nm": 0.034, "abbe_number": null, "onset_of_direct_absorption_at_1_per_μm_eV": 3.66, "onset_above_band_gap_eV": 1.3, "onset_of_direct_absorption_at_10_per_μm_eV": 4.36, "direct_absorption_at_589_nm_per_μm": 0, "efficiency_of_an_ideal_solar_cell_0.5_μm_thick_by_direct_absorption_percent": 1.2}, "structure": {"cell": {"a": 6.902, "b": 9.93, "c": 3.487}, "sites": [["Ag", "4e", 0.25, 0.25, 0], ["Cd", "2c", 0.5, 0, 0.5], ["F", "4g", 0.2951, 0, 0], ["F", "4j", 0, 0.2766, 0.5]], "relaxed_in": "r²SCAN", "starting_structure": "a calculated one, made by putting other elements into a structure from the Materials Project or the Crystallography Open Database and relaxing it with the learned potential PET-OMat"}, "ground_state": {"method": "r²SCAN", "program": "dft", "energy_above_hull_meV_per_atom": 83, "magnetic_order": "none"}, "notes_on_the_results": {"notes": ["Every transition is moved up by 1.44 eV, which makes the least direct gap 2.36 eV, as in HSE06. That is also its band gap.", "The transition across r²SCAN's least direct gap, at Γ, is forbidden or nearly so: its Kane energy 2|p|²/m is under 0.01 eV. No transition at that point up to 3.0 eV higher has a mean Kane energy of 1 eV.", "Direct absorption that is under 1 per μm, but can still matter in a thick piece, begins at the least direct gap of 2.36 eV.", "The polarisations' onsets lie close together: their spread, from where one reaches 1 per μm to where all do, is 0.05 eV.", "Up to 9 eV, the mean ε₂, smoothed by 0.1 eV, has peaks of 0.79 at 4.4 eV and 1.4 at 7.7 eV.", "The mean index rises by 0.0265 from 656 to 486 nm, for an Abbe number of 25.1, which doesn't count, since the crystal absorbs at or near those wavelengths.", "Sunlight (AM1.5G) offers 8.1 mA/cm² above the band gap of 2.36 eV, of which a film 500 nm thick on a mirror, with no reflection at its front, absorbs 0.7. With only the radiative loss of a perfect absorber with that gap, a film's efficiency would be 1.2%. That is as uncertain as the absorption near the edge.", "The shift exceeds the gap that it corrects, so the strength of the absorption near the edge is uncertain."]}, "run_times": {"this_property": ["HSE06 single point with band energies (7 atoms, 128 k-points, bands at 2 k-points): 22 s on 16 vCPUs (Intel Xeon).", "r²SCAN single point with independent-particle optics (7 atoms, 250 k-points, 68 bands, k·p interpolation between the k-points): 55 s on 4 vCPUs (Intel Xeon).", "r²SCAN single point with independent-particle optics (7 atoms, 250 k-points, 1 k-point for the optics, 11 empty bands): 11 s on 4 vCPUs (Intel Xeon).", "Together these used 10 vCPU-minutes."]}}